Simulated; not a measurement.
{"formula": "CuGeF5", "space_group": "Immm", "property": "orbital make-up of the electronic states", "method": {"name": "r²SCAN, with Löwdin's projections of the states", "program": "our DFT code", "known_error": "In our tests on 61 crystals, our DFT code and VASP agreed within 0.05 eV on a centre and 1 point on a share nine times in ten, but another choice of orbitals often changes a share by 10 to 60% of itself, and typically moves a centre by 0.1 eV, or by 0.3 for an early metal's d and 0.7 for a metal's p."}, "notes": ["Our DFT code projects the states on free atoms' orbitals, made orthogonal by Löwdin's method, and our own script averages over energy, so counts and shares are approximate.", "A shell's centre is the mean energy of the middle 80% of its filled states, over all its element's atoms, and its marks are the means around their 10% and 90% points. Its count includes its share of the bonds, so a formally empty shell has one too.", "Energies are from the valence-band top, and states are counted down to −12 eV, or −17 for Ge 4s. A shell may have gaps between its marks, so its centre is a mean and needn't be a level. Weight in a distant band can pull a mark far out, and the centre too.", "The shares of the highest filled and the lowest empty state are means over any states that are degenerate with them. Those within 0.3 eV can differ, since a flatter band nearby can outweigh that state.", "The rest of the states lies in shells that aren't named, such as most elements' outer s, or in no orbital, as between the atoms. Most metals' empty p shells aren't projected on, so their neighbours' counts and shares take in part of that weight.", "The remaining notes are on the crystal's structure and ground state.", "r²SCAN puts Cu's and Ag's filled d levels too high, so such a compound's gap is typically 1 to 2 eV too narrow, and can close."], "caution": "Some of these results are doubtful; see the notes after them.", "values": {"filled_shells": {"Cu 3d": {"electrons_per_atom": 9.8, "centre_eV": -0.53, "lower_mark_eV": -1.0, "upper_mark_eV": -0.1}, "Ge 4s": {"electrons_per_atom": 0.5, "centre_eV": -11.98, "lower_mark_eV": -13.1, "upper_mark_eV": -4.8}, "Ge 4p": {"electrons_per_atom": 0.7, "centre_eV": -9.11, "lower_mark_eV": -10.8, "upper_mark_eV": -7.0}, "F 2p": {"electrons_per_atom": 5.4, "centre_eV": -7.02, "lower_mark_eV": -9.3, "upper_mark_eV": -5.8}}, "shares_within_0.3_eV_of_the_valence_band_top_percent": {"Cu 3d": 89, "F 2p": 5, "Ge 4s": 1, "the rest": 4}, "shares_within_0.3_eV_of_the_conduction_band_bottom_percent": {"Ge 4s": 32, "Cu 3d": 20, "F 2p": 12, "Ge 4p": 1, "the rest": 36}, "shares_of_the_highest_filled_state_percent": {"Cu 3d": 91, "F 2p": 5, "the rest": 3}, "shares_of_the_lowest_empty_state_percent": {"Cu 3d": 63, "Ge 4s": 16, "F 2p": 9, "the rest": 12}}, "structure": {"cell": {"a": 3.782, "b": 6.411, "c": 7.556}, "sites": [["Cu", "2a", 0, 0, 0], ["Ge", "2c", 0.5, 0.5, 0], ["F", "2d", 0.5, 0, 0.5], ["F", "4h", 0, 0.2775, 0.5], ["F", "4i", 0, 0, 0.264]], "relaxed_in": "r²SCAN", "starting_structure": "a calculated one from the Alexandria database"}, "ground_state": {"method": "r²SCAN", "program": "our DFT code", "energy_above_hull_meV_per_atom": 90, "magnetic_order": "none"}, "notes_on_the_results": {"notes": ["What a shell has below the lowest energy that is counted, as in the 2s bands of N, O and F, is left out, so its count can be short. That limit may run through a band here, so the marks and centres of Ge 4p may depend on it."]}, "run_times": {"this_property": ["Our DFT code, r²SCAN single point with density of states (7 atoms, 11×11×11 k-mesh, 17×17×17 k-mesh for the density of states): 20 s on 16 vCPUs (AMD EPYC)."]}}